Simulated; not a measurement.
{"formula": "Na4HgP2", "space_group": "R-3m", "property": "band gap", "method": {"name": "HSE06, without phonons or spin–orbit coupling, but for the values that name the coupling", "program": "dft", "known_error": "In our tests on 150 semiconductors to which it gave 1 to 4 eV, HSE06 missed the measured gap by 0.3 eV on average, and was up to about 1 eV too narrow in ionic ones."}, "notes": ["The change that spin–orbit coupling makes to the gap is from HSE06 made self-consistent with it.", "Coordinates of k are in the reciprocal axes of the conventional cell."], "values": {"band_gap_eV": 1.58, "gap_type": "indirect", "valence_top_at": "zone-boundary point k = (0, 0, 1.5)", "conduction_bottom_at": "zone-boundary point k = (0.5, 0, 0.5)", "least_direct_gap_eV": 1.82, "least_direct_gap_at": "Γ", "band_gap_with_spin_orbit_eV": 1.54, "least_direct_gap_with_spin_orbit_eV": 1.81}, "structure": {"cell": {"a": 4.949, "c": 25.442}, "sites": [["Na", "6c", 0, 0, 0.2066], ["Na", "6c", 0, 0, 0.4019], ["Hg", "3a", 0, 0, 0], ["P", "6c", 0, 0, 0.0937]], "relaxed_in": "r²SCAN+rVV10", "starting_structure": "a measured one from the Crystallography Open Database"}, "ground_state": {"method": "r²SCAN+rVV10", "program": "dft", "energy_above_hull_meV_per_atom": 0, "band_gap_eV": 1.17, "band_gap_with_spin_orbit_eV": 1.11, "magnetic_order": "none"}, "run_times": {"this_property": ["HSE06 single point with band energies, 2 runs (7 atoms): 8 s (25 k-points, bands at 2 k-points) and 17 s (108 k-points, bands at 3 k-points) on 16 vCPUs (AMD EPYC).", "HSE06+SOC single point with band energies (7 atoms, 25 k-points, bands at 2 k-points): 40 s on 16 vCPUs (AMD EPYC).", "Together these used 17 vCPU-minutes."]}}